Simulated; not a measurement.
{"formula": "CsBePO4", "space_group": "Pnma", "property": "elastic stiffness", "method": {"name": "r²SCAN, from the stresses under strains of about 1% with the atoms relaxed, at 0 K", "program": "dft", "known_error": "In our tests of r²SCAN on semiconductors and insulators without moments, the bulk modulus was typically 6% from the measured one (167 crystals), and the shear modulus 4%, mostly too high (57)."}, "notes": ["The constants are the independent ones, in Voigt's notation, with x along a and y in the plane of a and b.", "The first three moduli are a polycrystal's, as Hill's means of Reuss's and Voigt's bounds, and they give the sound speeds and the Debye temperature. The hydrostatic bulk modulus is a single crystal's, in the limit of zero pressure. The minimum conductivity is Cahill's estimate of what vibrations alone would carry in the same solid fully disordered, at high temperature, and isn't the crystal's.", "An elastically stable crystal can still have unstable vibrations.", "The remaining notes are on the crystal's structure and ground state.", "The gap in r²SCAN is typically 20 to 30% too narrow, by our tests."], "caution": "Some of these results are doubtful; see the notes after them.", "values": {"bulk_modulus_GPa": 74.2, "shear_modulus_GPa": 45.1, "young_modulus_GPa": 112, "poisson_ratio": 0.25, "elastically_stable": true, "elastic_constants_GPa": {"C11": 69.2, "C12": 35.2, "C13": 53.6, "C22": 192, "C23": 73.3, "C33": 184, "C44": 65.9, "C55": 53.6, "C66": 30.9}, "density_g_per_cm3": 3.96, "hydrostatic_bulk_modulus_GPa": 62.9, "bulk_modulus_bounds_GPa": [62.9, 85.6], "shear_modulus_bounds_GPa": [41.2, 49.0], "universal_anisotropy_index": 1.3, "bulk_over_shear_modulus": 1.65, "young_moduli_along_x_y_z_GPa": [52.4, 160, 131], "linear_compressibilities_along_x_y_z_per_TPa": [12.5, 2.62, 0.73], "longitudinal_sound_speed_km_per_s": 5.82, "transverse_sound_speed_km_per_s": 3.37, "mean_sound_speed_km_per_s": 3.74, "debye_temperature_K": 460, "minimum_lattice_thermal_conductivity_W_per_m_K": 1.2}, "structure": {"cell": {"a": 8.682, "b": 5.152, "c": 8.885}, "sites": [["Cs", "4c", 0.0069, 0.25, 0.1992], ["Be", "4c", 0.3243, 0.25, 0.911], ["P", "4c", 0.1841, 0.25, 0.583], ["O", "4c", 0.0093, 0.25, 0.5972], ["O", "4c", 0.2572, 0.25, 0.7394], ["O", "8d", 0.2394, 0.0077, 0.4973]], "relaxed_in": "r²SCAN", "starting_structure": "a measured one from the Crystallography Open Database"}, "ground_state": {"method": "r²SCAN", "program": "dft", "energy_above_hull_meV_per_atom": 0, "magnetic_order": "none"}, "notes_on_the_results": {"notes": ["The crystal is so anisotropic that its polycrystal's bulk modulus, and what follows from that, is only a rough guide."]}, "run_times": {"this_property": ["r²SCAN relaxation in a fixed cell for the elastic constants, 7 runs (28 atoms, 54 k-points): from 16 s (2 steps) to 57 s (5 steps) on 16 vCPUs (Intel Xeon), summing to 3.5 min."]}}